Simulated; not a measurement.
{"formula": "Ca2AgAl3", "space_group": "P6_3/mmc", "property": "plasma frequency and Fermi velocity", "method": {"name": "r²SCAN", "program": "The DFT code and BoltzTraP2 26.3.1", "known_error": "In our tests on 28 metals, its plasma frequencies missed the measured ones by 13% in the median and were mostly too high, most of all in the magnets Fe and FeSn, at 1.7 and 2.6 times the measured."}, "notes": ["BoltzTraP2 interpolated the bands from 448 irreducible k-points. The sums over the Fermi surface are at 300 K, without spin–orbit coupling. The plasma frequency is Drude's, unscreened. All electrons are taken to have one mean free path λ, which isn't calculated. Correlations that make electrons heavier are left out."], "structure": {"cell": {"a": 5.669, "c": 9.067}, "sites": [["Ca", "4f", "1/3", "2/3", 0.0636], ["Ag", "2a", 0, 0, 0], ["Al", "6h", 0.8317, 0.6634, 0.25]], "relaxed_in": "r²SCAN", "starting_structure": "a calculated one from the Alexandria database"}, "values": {"plasma_frequency_eV": 3.36, "rms_fermi_velocity_1e5_m_per_s": 5.33, "resistivity_times_mean_free_path_1e-16_ohm_m2": 25.0, "lowest_plasma_frequency_eV": 2.87, "highest_plasma_frequency_eV": 3.58, "resistivity_times_mean_free_path_along_best_axis_1e-16_ohm_m2": 23.6, "resistivity_times_mean_free_path_along_worst_axis_1e-16_ohm_m2": 28.4}, "ground_state": {"method": "r²SCAN", "program": "dft", "energy_above_hull_meV_per_atom": 0, "magnetic_order": "none"}, "notes_on_the_results": {"notes": ["The plasma frequency is 3.58 eV in the ab plane and 2.87 along c, with a root mean square of 3.36. On their own k-mesh, these sums have 0.32 states per eV and atom at the Fermi level.", "The resistivity times λ is 23.6 × 10⁻¹⁶ Ω m² in the ab plane and 28.4 along c, with a harmonic mean of 25.0."]}, "run_times": {"this_property": ["r²SCAN single point with band energies (12 atoms, 245 k-points, bands at 30 k-points): 18 s on 4 vCPUs (AMD EPYC).", "r²SCAN single point with band energies, 6 runs (12 atoms, 245 k-points): from 7 s (bands at 95 k-points) to 16 s (bands at 320 k-points) on 16 vCPUs (AMD EPYC), summing to 70 s.", "BoltzTraP2, band interpolation and Boltzmann transport, 4 runs (12 atoms, 6 bands): from 4 s (30 irreducible k-points) to 6 s (448 irreducible k-points) on 4 vCPUs (Intel Xeon), summing to 20 s.", "Together these used 21 vCPU-minutes."]}}